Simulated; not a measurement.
{"formula": "VFeCoRh", "space_group": "I-4m2", "property": "relaxed structure and formation energy", "method": {"name": "r²SCAN", "program": "dft", "known_error": "On magnetic metals in our tests, it missed measured formation enthalpies by 0.08 eV per atom and volumes by 2% on average. Its competing phases and elements may have used any of our builds. Put on one zero, their energies agreed within 0.13 meV per atom in nine of ten, but about one magnetic run in fifty ended in another state."}, "notes": ["A learned potential took the relaxation's first steps, and DFT finished it. No distortion of lower symmetry was looked for, except any that an order of spins or orbitals brings, so the crystal may be unstable against one.", "The hull is built from a list of measured and predicted phases of these elements, in the same method. Most of those were relaxed by a learned potential and then loosely by DFT, which in a few left the potential's cell as it was.", "In our tests the cohesive energies of 22 transition metals missed by 0.4 eV per atom on average, and a compound carries its elements' errors in proportion.", "The states at the Fermi level are averaged over about 0.1 eV.", "Our list of phases has no other structure of this formula, so none was compared.", "r²SCAN puts the magnetic metals Cr, Fe and Co too low in energy beside many of their compounds, so one that has been made can seem unstable, most of all where that element is among its competing phases. In our tests, the formation energies of CoSb, Co₂P, Zr₂Co, HfCo₂, FeGe, FeSi and Cr₃Si lay about 0.1 to 0.2 eV per atom above measured ones, but those of Pt's alloys with Cr or Fe (CrPt₃, FePt, FePt₃ and Fe₃Pt) lay about as far below.", "r²SCAN can give a metal moments that are too large, or that the real one lacks, and can choose the wrong order."], "values": {"formation_energy_eV_per_atom": -0.169, "energy_above_hull_meV_per_atom": 162, "cohesive_energy_eV_per_atom": 5.05, "band_gap_eV": 0.0, "states_at_fermi_level_per_eV_per_atom": 0.68, "unenhanced_sommerfeld_coefficient_mJ_per_K2_per_mol_of_atoms": 1.6, "density_g_per_cm3": 8.88, "volume_Å3_per_atom": 12.55, "magnetic_order": "ferrimagnetic", "kind_of_order_is_decided_in_this_method": true, "net_moment_μB_per_formula_unit": 3.32, "dimensions_of_bonding": 3, "is_polar": false, "nearest_neighbours_Å": {"Co–Rh": 2.59, "V–Fe": 2.59}, "neighbours": {"V": "4 Fe at 2.59 Å, 4 Co at 2.62 Å and 4 Rh at 2.62 Å [cuboctahedron]", "Fe": "4 V at 2.59 Å, 4 Co at 2.62 Å and 4 Rh at 2.62 Å [cuboctahedron]", "Co": "4 Rh at 2.59 Å, 4 V at 2.62 Å and 4 Fe at 2.62 Å [cuboctahedron]", "Rh": "4 Co at 2.59 Å, 4 V at 2.62 Å and 4 Fe at 2.62 Å [cuboctahedron]"}, "shortest_distances_of_other_pairs_Å": {"V–V": 3.67, "Fe–Fe": 3.67, "Co–Co": 3.67, "Rh–Rh": 3.67}, "lowest_mixture_of_other_formulas": [{"formula": "FeCo", "space_group": "Pm-3m", "share_of_atoms": 0.5, "formation_energy_eV_per_atom": -0.219, "structure_is_from": "the Materials Project"}, {"formula": "VRh", "space_group": "Cmmm", "share_of_atoms": 0.5, "formation_energy_eV_per_atom": -0.442, "structure_is_from": "the Materials Project"}], "energy_above_that_mixture_meV_per_atom": 162}, "structure": {"cell": {"a": 3.668, "c": 7.465}, "sites": [["V", "2a", 0, 0, 0], ["Fe", "2b", 0, 0, 0.5], ["Co", "2c", 0, 0.5, 0.25], ["Rh", "2d", 0, 0.5, 0.75]], "relaxed_in": "r²SCAN", "before_relaxation": {"source": "a calculated one from the Alexandria database", "space_group": "I-4m2", "cell": {"a": 3.701, "c": 7.267}, "sites": [["V", "2a", 0, 0, 0], ["Fe", "2b", 0, 0, 0.5], ["Co", "2c", 0, 0.5, 0.25], ["Rh", "2d", 0, 0.5, 0.75]]}}, "notes_on_the_results": {"notes": ["The formation energy is relative to bcc V, ferromagnetic bcc Fe, ferromagnetic fcc Co (lower in r²SCAN than its usual form) and fcc Rh."]}, "run_times": {"relaxation_and_ground_state": ["The learned potential PET-OMat, first guess at the structure, which DFT may not use (4 atoms): 10 s on 4 vCPUs (Intel Xeon).", "r²SCAN single point (4 atoms, 200 k-points, spin-polarised): 19 s on 4 vCPUs (Intel Xeon).", "r²SCAN relaxation (4 atoms, 800 k-points, spin-polarised, 10 steps): 45 s on 4 vCPUs (Intel Xeon).", "r²SCAN relaxation, 3 runs (spin-polarised): from 28 s (8 atoms, 400 k-points, 2 steps) to 37 s (8 atoms, 400 k-points, 8 steps) on 16 vCPUs (Intel Xeon), summing to 1.7 min.", "r²SCAN single point, 9 runs (light settings): from 10 s (4 atoms, 864 k-points) to 39 s (8 atoms, 432 k-points, spin-polarised) on 4 vCPUs (Intel Xeon), summing to 3.2 min.", "r²SCAN single point, 7 runs (8 atoms, spin-polarised): from 8 s to 55 s (both of those: 512 k-points, light settings) on 16 vCPUs, summing to 3.7 min.", "r²SCAN single point with band energies (4 atoms, 4,500 k-points, bands at 336 k-points, spin-polarised): 38 s on 16 vCPUs (Intel Xeon).", "Together these used 1.9 vCPU-hours."]}}